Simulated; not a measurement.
{"material": "amorphous Ca₀.₆Sc₀.₄O₁.₂ on GaN", "family": "amorphous insulators on GaN and silicon carbide", "design": {"channel": "GaN", "host": "Ca", "guest": "Sc", "share": 0.4, "nitrogen": 0}, "what": "one cell of amorphous Ca₀.₆Sc₀.₄O₁.₂", "formula": "Ca30Sc20O60", "method": "Quenched from the melt with the learned potential PET-MAD, which also gave the vibrations, and relaxed with its cell in r²SCAN (our DFT code). The gap with vibrations is from one snapshot, so its difference from the gap at rest is noisy. A gap is at Γ. It passes over one filled level for every 20 anions, and up to as many empty ones that are spread over fewer than ten atoms. Our DFT code is version 0.2.0, and VASP is version 6.6.1, in our patched build r10. PET-MAD gives forces in two ways, as the gradient of its energy and by a quicker direct prediction, which needn't agree with it. This cell was quenched with the gradient, and the glasses in the method's own check against measurements with the direct forces. The optical permittivity is from r²SCAN in VASP.", "check_against_measurements": {"summary": "Barriers for holes were compared with 18 photoemission values from three groups, mostly of simple oxides on GaN. A change of insulator within one group's values was 0.63 eV off, against 1.03 eV for predicting no change, but among the metal oxides alone it was hardly better than predicting no change. Barriers for electrons failed the same check (1.6 eV off, no better than no change), and oxynitrides, the interface's own dipole and the other properties are unchecked.", "properties": {"barrier for holes": {"bar": "missed, with an error in a change of 0.63 eV, where 0.5 was allowed and predicting no change gives 1.03", "least_change_taken_as_resolved": "0.65 eV"}}, "failed": {"barrier for electrons": "an error in a change of 1.63 eV, against a bar of 0.50 and 1.60 for predicting no change"}}, "known_limit": "Against 12 measured cases on GaN and SiC, ten of this method's conduction edges were within about 0.8 eV, as often high as low. MgO's was about 3 eV too low, and that of an oxide of Al and Ti 1.5 eV too high. So a change in the barrier for electrons between insulators was no better than predicting none.", "caveats": ["By our own rule, a cell is partly crystallised if its cations' strongest Bragg peak is over half a perfect crystal's. Glassy ones have 0.15 to 0.4 of it, and some lie between.", "The hybrid's gaps of these glasses can miss those of real films by about 2 eV either way. Silica's is 9.9 eV against a measured 8.9 (Afanas'ev and Stesmans, 2000), and MgO's barriers on GaN are 2.3 eV for holes and 0.1 for electrons, against a measured 1.2 and 2.8 (Supardan and colleagues, 2019)."], "quench_ps": 13.8, "partly_crystallised": false, "density_g_cm3": 3.207, "optical_permittivity_zz": 3.611, "gap_ev": {"r2scan": 3.727, "hse06": 4.713, "dielectric_dependent_pbe0": 5.683, "dielectric_dependent_pbe0_with_vibrations": 5.457}, "cations": {"Ca": {"anions_around": 5.567, "median_bond_angstrom": 2.352}, "Sc": {"anions_around": 5.25, "median_bond_angstrom": 2.079}}, "largest_force_left_ev_angstrom": 0.027, "structure_from_learned_potential": {"lattice_angstrom": [[11.694, 0.0, 0.0], [0.0, 11.694, 0.0], [0.0, 0.0, 11.694]], "sites_fractional": [["O", 0.9513, 0.7256, 0.8055], ["Ca", 0.0567, 0.098, 0.6507], ["O", 0.4966, 0.9358, 0.4053], ["O", 0.3293, 0.9918, 0.7888], ["Ca", 0.9482, 0.8426, 0.6298], ["O", 0.2593, 0.0471, 0.3699], ["Ca", 0.466, 0.0954, 0.0627], ["O", 0.8249, 0.1618, 0.2731], ["O", 0.1928, 0.3041, 0.2422], ["Ca", 0.3922, 0.3188, 0.9162], ["O", 0.309, 0.7002, 0.953], ["Sc", 0.9767, 0.3357, 0.543], ["O", 0.6381, 0.2502, 0.7263], ["Sc", 0.3538, 0.5531, 0.0372], ["O", 0.9524, 0.421, 0.3838], ["O", 0.8226, 0.7235, 0.5328], ["O", 0.6747, 0.9616, 0.7316], ["Ca", 0.8961, 0.3545, 0.0032], ["Ca", 0.3989, 0.3898, 0.3099], ["O", 0.0515, 0.7513, 0.0521], ["Sc", 0.7711, 0.3961, 0.3611], ["Ca", 0.7952, 0.1136, 0.7035], ["Ca", 0.8406, 0.9998, 0.158], ["Sc", 0.8922, 0.0586, 0.3999], ["Ca", 0.1976, 0.0326, 0.1746], ["O", 0.3423, 0.2891, 0.7356], ["O", 0.1194, 0.1585, 0.8353], ["O", 0.5004, 0.114, 0.2542], ["Ca", 0.5986, 0.5865, 0.2641], ["Ca", 0.4251, 0.8433, 0.8963], ["O", 0.931, 0.2515, 0.6877], ["O", 0.8007, 0.1397, 0.9131], ["Sc", 0.2283, 0.6223, 0.5207], ["O", 0.8409, 0.7919, 0.1954], ["O", 0.2833, 0.1768, 0.0271], ["Sc", 0.5938, 0.9575, 0.2576], ["O", 0.0025, 0.9505, 0.3137], ["Sc", 0.2332, 0.049, 0.9148], ["O", 0.1254, 0.9375, 0.573], ["Ca", 0.6549, 0.2324, 0.2036], ["O", 0.27, 0.4944, 0.4199], ["Ca", 0.8745, 0.5656, 0.1884], ["Ca", 0.0515, 0.5842, 0.7195], ["O", 0.3188, 0.9397, 0.042], ["O", 0.2567, 0.5377, 0.6672], ["Sc", 0.5776, 0.3029, 0.5294], ["O", 0.9909, 0.4687, 0.8667], ["Ca", 0.9705, 0.2814, 0.2487], ["Ca", 0.0984, 0.5636, 0.9965], ["O", 0.5948, 0.3595, 0.352], ["O", 0.589, 0.786, 0.21], ["O", 0.5517, 0.091, 0.8941], ["O", 0.0854, 0.9812, 0.993], ["Ca", 0.1348, 0.5078, 0.2771], ["Sc", 0.6859, 0.9803, 0.9096], ["O", 0.0259, 0.4431, 0.1235], ["O", 0.4497, 0.761, 0.7203], ["O", 0.2308, 0.618, 0.1474], ["O", 0.3755, 0.2621, 0.4603], ["O", 0.7827, 0.3875, 0.1817], ["O", 0.6541, 0.0017, 0.1011], ["O", 0.5479, 0.1278, 0.5356], ["Sc", 0.9304, 0.6005, 0.4723], ["Ca", 0.4244, 0.7693, 0.3507], ["Sc", 0.164, 0.3007, 0.0773], ["O", 0.1876, 0.8476, 0.2381], ["Ca", 0.1358, 0.3375, 0.7799], ["Ca", 0.8124, 0.5915, 0.8702], ["Ca", 0.1892, 0.2239, 0.4169], ["O", 0.0023, 0.1861, 0.4413], ["O", 0.9603, 0.9819, 0.7897], ["O", 0.7417, 0.3593, 0.527], ["Sc", 0.0113, 0.794, 0.2243], ["O", 0.1457, 0.3194, 0.5841], ["O", 0.4617, 0.509, 0.1643], ["Ca", 0.6541, 0.9692, 0.5301], ["Sc", 0.225, 0.7804, 0.0803], ["Ca", 0.7434, 0.7672, 0.3661], ["Sc", 0.3233, 0.3797, 0.5905], ["O", 0.0695, 0.6736, 0.5507], ["O", 0.0051, 0.6535, 0.3141], ["O", 0.7414, 0.3944, 0.9048], ["Sc", 0.9809, 0.1022, 0.9169], ["O", 0.2799, 0.7807, 0.4728], ["O", 0.5575, 0.2751, 0.0353], ["O", 0.0153, 0.2061, 0.0631], ["O", 0.4924, 0.4399, 0.5868], ["O", 0.6167, 0.8206, 0.9274], ["Ca", 0.6587, 0.5671, 0.5439], ["Ca", 0.3032, 0.8627, 0.6489], ["Ca", 0.6139, 0.4644, 0.0314], ["Sc", 0.9759, 0.8506, 0.9173], ["O", 0.7382, 0.6187, 0.0537], ["O", 0.7695, 0.5652, 0.3596], ["O", 0.5644, 0.6756, 0.4253], ["O", 0.7347, 0.9616, 0.348], ["O", 0.8302, 0.8967, 0.9865], ["O", 0.2376, 0.422, 0.9787], ["Ca", 0.4533, 0.5668, 0.7445], ["Ca", 0.6376, 0.773, 0.7376], ["O", 0.8544, 0.0099, 0.5555], ["O", 0.9282, 0.4914, 0.609], ["Ca", 0.4752, 0.1236, 0.7219], ["Sc", 0.6587, 0.2399, 0.8963], ["Ca", 0.785, 0.3939, 0.7142], ["Sc", 0.1676, 0.9071, 0.4125], ["Sc", 0.7061, 0.7841, 0.0752], ["Sc", 0.4293, 0.0964, 0.4064], ["O", 0.6778, 0.5859, 0.734], ["O", 0.4637, 0.494, 0.9182]]}, "structure_after_r2scan": {"lattice_angstrom": [[11.377, 0.042, -0.191], [0.042, 11.775, 0.137], [-0.191, 0.137, 11.837]], "sites_fractional": [["O", 0.9561, 0.7284, 0.8116], ["Ca", 0.0632, 0.0989, 0.6547], ["O", 0.4982, 0.9352, 0.4011], ["O", 0.3215, 0.9866, 0.7883], ["Ca", 0.947, 0.8462, 0.6309], ["O", 0.2606, 0.0502, 0.3696], ["Ca", 0.4742, 0.0922, 0.0565], ["O", 0.8274, 0.154, 0.2595], ["O", 0.1951, 0.3081, 0.2461], ["Ca", 0.3901, 0.3191, 0.9186], ["O", 0.2903, 0.6945, 0.9542], ["Sc", 0.9696, 0.3329, 0.5388], ["O", 0.6411, 0.2524, 0.7177], ["Sc", 0.3547, 0.5486, 0.0386], ["O", 0.9529, 0.4236, 0.3822], ["O", 0.8197, 0.7258, 0.5313], ["O", 0.6742, 0.9592, 0.7284], ["Ca", 0.8982, 0.3628, 0.0054], ["Ca", 0.4003, 0.393, 0.3209], ["O", 0.0532, 0.7542, 0.0602], ["Sc", 0.7678, 0.4023, 0.3628], ["Ca", 0.7941, 0.1148, 0.6981], ["Ca", 0.8436, 0.9985, 0.1521], ["Sc", 0.8911, 0.0562, 0.396], ["Ca", 0.2082, 0.0315, 0.1731], ["O", 0.3476, 0.2883, 0.7379], ["O", 0.124, 0.1618, 0.8375], ["O", 0.4995, 0.1116, 0.2487], ["Ca", 0.5903, 0.5966, 0.2549], ["Ca", 0.4147, 0.8317, 0.8953], ["O", 0.9362, 0.2522, 0.6926], ["O", 0.7987, 0.1349, 0.9069], ["Sc", 0.2312, 0.6232, 0.5244], ["O", 0.8399, 0.7918, 0.1967], ["O", 0.2854, 0.1747, 0.0317], ["Sc", 0.5911, 0.9562, 0.254], ["O", 0.0044, 0.948, 0.3151], ["Sc", 0.236, 0.0477, 0.9176], ["O", 0.1222, 0.9427, 0.5693], ["Ca", 0.6518, 0.2353, 0.2068], ["O", 0.268, 0.494, 0.4289], ["Ca", 0.8735, 0.5691, 0.1931], ["Ca", 0.0557, 0.5901, 0.7236], ["O", 0.3239, 0.9345, 0.0419], ["O", 0.2556, 0.5307, 0.6682], ["Sc", 0.5849, 0.298, 0.5368], ["O", 0.9856, 0.4733, 0.8653], ["Ca", 0.966, 0.2842, 0.2478], ["Ca", 0.0975, 0.5711, 0.9946], ["O", 0.5964, 0.3474, 0.3591], ["O", 0.5816, 0.7871, 0.2057], ["O", 0.5487, 0.095, 0.8861], ["O", 0.0846, 0.9868, 0.9978], ["Ca", 0.1379, 0.5079, 0.2786], ["Sc", 0.6841, 0.9793, 0.9015], ["O", 0.0235, 0.4536, 0.1238], ["O", 0.4391, 0.7514, 0.723], ["O", 0.2469, 0.6199, 0.16], ["O", 0.3781, 0.2592, 0.4667], ["O", 0.7793, 0.3903, 0.1863], ["O", 0.6516, 0.9902, 0.0959], ["O", 0.5563, 0.1229, 0.5348], ["Sc", 0.9331, 0.6042, 0.4759], ["Ca", 0.4093, 0.7764, 0.3454], ["Sc", 0.1686, 0.3006, 0.0818], ["O", 0.1982, 0.8482, 0.2434], ["Ca", 0.1239, 0.3379, 0.7715], ["Ca", 0.8082, 0.5971, 0.8731], ["Ca", 0.1877, 0.2219, 0.4182], ["O", 0.9953, 0.1894, 0.4368], ["O", 0.964, 0.985, 0.7913], ["O", 0.7566, 0.356, 0.5284], ["Sc", 0.0147, 0.7938, 0.2282], ["O", 0.1459, 0.309, 0.5827], ["O", 0.4666, 0.491, 0.1635], ["Ca", 0.6585, 0.9636, 0.5275], ["Sc", 0.2299, 0.7777, 0.0887], ["Ca", 0.7388, 0.7665, 0.3627], ["Sc", 0.3214, 0.3775, 0.5911], ["O", 0.071, 0.6821, 0.5586], ["O", 0.0111, 0.6544, 0.3208], ["O", 0.7394, 0.3952, 0.9015], ["Sc", 0.9822, 0.1084, 0.9153], ["O", 0.2783, 0.7832, 0.4769], ["O", 0.5637, 0.2698, 0.0303], ["O", 0.0158, 0.2133, 0.0603], ["O", 0.4964, 0.4379, 0.5843], ["O", 0.6117, 0.8201, 0.9219], ["Ca", 0.6514, 0.5693, 0.54], ["Ca", 0.2931, 0.8601, 0.6506], ["Ca", 0.6194, 0.4575, 0.0363], ["Sc", 0.9785, 0.8554, 0.9183], ["O", 0.7343, 0.6209, 0.055], ["O", 0.7645, 0.5694, 0.3601], ["O", 0.5504, 0.6706, 0.4161], ["O", 0.7368, 0.9593, 0.3465], ["O", 0.8291, 0.894, 0.9842], ["O", 0.2374, 0.4243, 0.9858], ["Ca", 0.4592, 0.557, 0.7439], ["Ca", 0.6298, 0.7738, 0.7376], ["O", 0.8549, 0.0131, 0.5541], ["O", 0.9404, 0.4906, 0.6082], ["Ca", 0.4682, 0.1234, 0.7162], ["Sc", 0.6588, 0.2406, 0.889], ["Ca", 0.795, 0.3982, 0.7167], ["Sc", 0.1662, 0.9122, 0.4125], ["Sc", 0.7015, 0.7883, 0.0736], ["Sc", 0.4349, 0.0976, 0.4031], ["O", 0.6766, 0.5891, 0.7294], ["O", 0.4644, 0.4949, 0.9209]]}, "run_times": ["r²SCAN and HSE06 on the channel's crystal in our DFT code (4 atoms): 11 s on 16 vCPUs (Intel Xeon).", "melt and quench of the insulator on the channel with PET-MAD, 10 runs (287 atoms): 1,112 to 1,714 s each on 16 vCPUs (AMD EPYC, Intel Xeon).", "r²SCAN relaxation of the stack in our DFT code, 10 runs (377 atoms): 511 to 2,278 s each on 16 vCPUs (Intel Xeon).", "melt, quench and vibrations of the glass with PET-MAD, on its energy's gradient, 6 runs (110 atoms): 3,689 to 4,301 s each on 4 vCPUs (AMD EPYC).", "r²SCAN relaxation of the glass in our DFT code, 6 runs (110 atoms): 99 to 524 s each on 16 vCPUs (AMD EPYC, Intel Xeon).", "levels of the glass in our DFT code, once with HSE06 and twice with dielectric-dependent PBE0, 6 runs (110 atoms): 279 to 791 s each on 16 vCPUs (AMD EPYC, Intel Xeon)."]}